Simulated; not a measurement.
{"formula": "DyVO4", "space_group": "I4_1/amd", "property": "the gap and the moments in HISS, a hybrid with two range separations", "method": {"name": "a middle-range hybrid, starting from the crystal as relaxed in r²SCAN", "program": "dft", "run_in": "HISS", "in_general": "HISS has exact exchange only at middle range (Lucero et al., 2012). Spin–orbit coupling and zero-point motion are left out. Allowing for those, in our tests it usually beat HSE06 in main-group semiconductors above 1.5 eV (tetrahedral ones mostly within 0.3), copper and silver halides, and wide-gap ionic crystals, though there it stays too narrow. Narrower gaps were too wide, and transition-metal oxides' by up to 3 eV. The DFT code gives the levels and the moments, and our own scripts find the band edges among them.", "caveats": ["The 4f electrons of Dy are held in the core, so these bands lack their levels, some of which may really lie inside a gap.", "The authors of HISS fitted its three parameters partly to the band gaps of a small set of solids, and this crystal may have been among them.", "Our PAW files hold the 4f electrons of Dy in the core, as those of a trivalent ion, so its 4f moments and levels are left out unless a method treats that shell by name."]}, "notes": ["The DFT code calculated the crystal as relaxed in r²SCAN, with no atom moved, in HISS, which has exact exchange only at middle range, on PBE: at most 36%, where two electrons are 0.8 Å apart, and none where they meet or are far apart.", "The 4f electrons of Dy are held in the core, so these bands lack their levels, some of which may really lie inside a gap."], "structure": {"origin_choice": 2, "cell": {"a": 7.121, "c": 6.269}, "sites": [["Dy", "4a", 0, 0.75, 0.125], ["V", "4b", 0, 0.25, 0.375], ["O", "16h", 0, 0.066, 0.2007]], "relaxed_in": "r²SCAN", "starting_structure": "a measured one from the Crystallography Open Database"}, "values": {"band_gap_by_HISS_in_eV": 5.2, "excess_of_the_least_direct_gap_over_the_band_gap_by_HISS_in_eV": 0}, "notes_on_the_results": {"notes": ["Band gap (HISS): 5.20 eV, direct, at Γ. r²SCAN's own gap is 3.34 eV, and direct."]}, "run_times": {"this_calculation": ["HISS single point with band energies (12 atoms, 32 k-points, bands at 1 k-point): 19 s on 16 vCPUs (Intel Xeon)."]}}